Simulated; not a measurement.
{"formula": "Y2O3", "space_group": "C2/m", "property": "point defect", "of": {"defect": "Cl on O's site", "site": ["O", "2a", 0, 0, 0]}, "method": {"name": "HSE06 supercell at one k-point, with the atoms held where r²SCAN left them after a search in PBEsol, and corrected for its size", "program": "VASP 6.6.1, with our DFT code for the band gap and the permittivities, and pydefect 0.10.1 for the correction", "known_error": "Twenty donors' levels were 0.13 eV from measured ones on average, but the eight deeper than 0.1 eV were 0.3 off and the worst 1.2."}, "notes": ["Charges from +1 to −1 were calculated, in a supercell of 75 atoms whose images lie 10.2 Å apart. There, at one mean-value k-point, away from Γ, VASP relaxed eleven defect structures with PBEsol, and then, with r²SCAN, the best at each charge that the defect held. A relaxation stops, often at its first step in the second functional, once it is predicted to gain under 4 meV more in the first or 8 meV in the second, and that gain is counted. One that runs out of steps may have up to 50 meV left. The size correction (after Kumagai and Oba) uses a static permittivity of 17 to 26 by axis. Of three sites it is on the one that is lowest at a charge of +1, by 0.80 and 1.46 eV in PBEsol. Its other charges were started only there, and on another site its levels may differ. Of the five sites that O has, only three were calculated.", "Only the nearest neighbours are listed, so longer bonds may be left out.", "The remaining notes are on the crystal's structure and ground state.", "A real form can lie above another if it is made at high pressure or temperature. DFT can also misrank two forms, as r²SCAN puts rutile above anatase, and hcp Co above bcc.", "The gap in r²SCAN is typically 20 to 30% too narrow, by our tests."], "caution": "Some of these results are doubtful; see the notes after them.", "structure": {"cell": {"a": 13.947, "b": 3.489, "c": 8.613, "beta": 100.2}, "sites": [["Y", "4i", 0.1353, 0, 0.4875], ["Y", "4i", 0.1906, 0, 0.137], ["Y", "4i", 0.4671, 0, 0.1866], ["O", "2a", 0, 0, 0], ["O", "4i", 0.0291, 0, 0.6569], ["O", "4i", 0.2934, 0, 0.3767], ["O", "4i", 0.3254, 0, 0.0302], ["O", "4i", 0.3724, 0, 0.7177]], "relaxed_in": "r²SCAN", "starting_structure": "a calculated one from the Materials Project"}, "values": {"host_band_gap_eV": 5.61, "stable_charges": null, "transition_levels": [{"charges": "+1/-1", "above_valence_band_eV": null, "below_conduction_band_eV": null}]}, "ground_state": {"method": "r²SCAN", "program": "our DFT code", "energy_above_hull_meV_per_atom": 34, "magnetic_order": "none"}, "notes_on_the_results": {"notes": ["VASP then ran HSE06 on two of the defect's structures and on the perfect cell, with the atoms held. Those are the states that were stable in r²SCAN or might become so, and the hybrid hasn't tested any other charge. The valence-band top is the perfect cell's highest level, moved by r²SCAN's step from its k-point to the true top, and the gap of 5.6 eV is HSE06's by our DFT code.", "As the Fermi level rises through the gap, the defect's charge seems to go from +1 to −1. (+1/−1) isn't settled: at a charge of 0, the search for a trapped electron found only one that has at most a quarter of its orbital on any one atom, and whose depth this method can't give. Such a carrier can still be a small polaron that one atom shares with its neighbours. By r²SCAN or r²SCAN+rVV10, with the self-interaction taken out, most that we examined had over two thirds of their orbital on seven atoms. Whatever that state's energy, the charges +1 and −1 cross 5.28 eV above the valence-band top and 0.33 eV below the conduction-band bottom, so the donor level is at least that deep. The charge of −1 may not be stable at all, since the state at a charge of 0 may lie lower.", "Counting from the valence-band top, the study from r²SCAN's energies, in the same gap, has (+1/−1) unsettled at 5.24 eV. Not all of that study's levels are settled.", "At a charge of +1, it has 6 Y at 2.76 to 2.79 Å and 10 O at 3.00 to 3.26 Å, where O had 6 Y at 2.47 to 2.71 Å and 10 O at 3.04 to 3.25 Å. At a charge of −1, it has 6 Y at 2.73 to 2.82 Å and 10 O at 3.00 to 3.26 Å, where O had 6 Y at 2.47 to 2.71 Å and 10 O at 3.04 to 3.25 Å.", "HSE06 often makes so wide a gap too narrow, by a few tenths of an eV or, in the widest, by over 2 eV, so levels may lie further from one edge or both than is given, and one just inside the true gap may be missed.", "The remaining notes are on the crystal's structure and ground state.", "The crystal lies 34 meV per atom above another structure of this formula, a measured one (COD 1513300) in space group Ia-3."]}, "run_times": {"this_property": ["Our DFT code, r²SCAN single point (15 atoms, 60 k-points): 8 s on 4 vCPUs (AMD EPYC).", "Our DFT code, HSE06 single point with band energies (15 atoms, 36 k-points, bands at 3 k-points): 51 s on 16 vCPUs (AMD EPYC).", "Our DFT code, r²SCAN single point with band energies (15 atoms, 108 k-points, bands at 4 k-points): 9 s on 4 vCPUs (AMD EPYC).", "Our DFT code, r²SCAN DFPT Γ-point phonons, permittivity and Born charges with their ground state (15 atoms, 60 k-points, further k-points of its own for the field's response): 31 s on 16 vCPUs (Intel Xeon).", "pydefect, finite-size charge corrections, 16 runs: 2 to 3 s each on 4 vCPUs, summing to 36 s.", "Its runs, timed or not, include those on the perfect crystal, and the semilocal search for the defect's structures."]}}